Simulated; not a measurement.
{"material": "amorphous Nb₀.₆Dy₀.₄O₂.₁ on 4H-SiC", "family": "amorphous insulators on GaN and silicon carbide", "design": {"channel": "4H-SiC", "host": "Nb", "guest": "Dy", "share": 0.4, "nitrogen": 0}, "what": "one periodic stack of amorphous Nb₀.₆Dy₀.₄O₂.₁ and 4H-SiC(0001), with two interfaces", "formula": "Dy12Nb18C120H24O75Si120", "method": "Quenched from the melt with the learned potential PET-MAD, and partly relaxed in r²SCAN (our DFT code) with the channel's inner planes held. The barriers use this stack's line-up, HSE06 edges for the channel, and dielectric-dependent PBE0 edges for the vibrating glass. The channel is two mirrored halves, whose backs are capped with hydrogen and face each other across a gap.", "check_against_measurements": {"summary": "Barriers for holes were compared with 18 photoemission values from three groups, mostly of simple oxides on GaN. A change of insulator within one group's values was 0.63 eV off, against 1.03 eV for predicting no change, but among the metal oxides alone it was hardly better than predicting no change. Barriers for electrons failed the same check (1.6 eV off, no better than no change), and oxynitrides, the interface's own dipole and the other properties are unchecked.", "properties": {"barrier for holes": {"bar": "missed, with an error in a change of 0.63 eV, where 0.5 was allowed and predicting no change gives 1.03", "least_change_taken_as_resolved": "0.65 eV"}}, "failed": {"barrier for electrons": "an error in a change of 1.63 eV, against a bar of 0.50 and 1.60 for predicting no change"}}, "known_limit": "Against 12 measured cases on GaN and SiC, ten of this method's conduction edges were within about 0.8 eV, as often high as low. MgO's was about 3 eV too low, and that of an oxide of Al and Ti 1.5 eV too high. So a change in the barrier for electrons between insulators was no better than predicting none. Where our DFT code holds a lanthanide's 4f shell in the core, it uses pslibrary's PAW files with an added f projector. That projector was set by agreement with VASP, so a repeat in VASP isn't wholly independent.", "caveats": ["The learned potential treated Dy as Y. DFT has Dy with its 4f shell in the core, so the edges leave out any 4f levels.", "By our own rule, a cell is partly crystallised if its cations' strongest Bragg peak is over half a perfect crystal's. Glassy ones have 0.15 to 0.4 of it, and some lie between.", "The hybrid's gaps of these glasses can miss those of real films by about 2 eV either way. Silica's is 9.9 eV against a measured 8.9 (Afanas'ev and Stesmans, 2000), and MgO's barriers on GaN are 2.3 eV for holes and 0.1 for electrons, against a measured 1.2 and 2.8 (Supardan and colleagues, 2019)."], "quench_ps": 13.8, "partly_crystallised": false, "strongest_bragg_peak_of_the_cations": 0.305, "barriers_ev": {"electrons": -0.448, "holes": 2.519}, "r2scan_gap_at_one_k_point_ev": 1.218, "largest_force_left_ev_angstrom": 0.321, "structure_from_learned_potential": {"lattice_angstrom": [[9.228, 5.328, 0.0], [-9.228, 5.328, 0.0], [0.0, 0.0, 46.327]], "sites_fractional": [["Si", 0.9925, 0.4962, 0.5937], ["Si", 0.1683, 0.8375, 0.5915], ["Si", 0.0013, 0.0029, 0.5917], ["Si", 0.1722, 0.3393, 0.5906], ["Si", 0.3385, 0.6668, 0.5922], ["Si", 0.3368, 0.1708, 0.5911], ["Si", 0.5045, 0.5025, 0.5889], ["Si", 0.6687, 0.834, 0.5917], ["Si", 0.4967, 0.9997, 0.5928], ["Si", 0.6634, 0.3343, 0.5903], ["Si", 0.8387, 0.6738, 0.5916], ["Si", 0.833, 0.1712, 0.5923], ["C", 0.1665, 0.6649, 0.5806], ["C", 0.3345, 0.0032, 0.5774], ["C", 0.168, 0.1684, 0.5783], ["C", 0.3378, 0.5038, 0.5769], ["C", 0.502, 0.8351, 0.5787], ["C", 0.4999, 0.3348, 0.5765], ["C", 0.671, 0.6706, 0.5774], ["C", 0.8336, 0.0031, 0.5791], ["C", 0.6659, 0.1675, 0.5785], ["C", 0.832, 0.5028, 0.5783], ["C", 0.0022, 0.8379, 0.5774], ["C", 0.0005, 0.3352, 0.5783], ["Si", 0.1665, 0.6657, 0.5383], ["Si", 0.3336, 0.0007, 0.5372], ["Si", 0.1666, 0.1663, 0.5373], ["Si", 0.3339, 0.5009, 0.5367], ["Si", 0.5002, 0.8336, 0.5376], ["Si", 0.4998, 0.3331, 0.5364], ["Si", 0.6677, 0.6676, 0.5369], ["Si", 0.8332, 0.0006, 0.5376], ["Si", 0.6664, 0.1665, 0.5375], ["Si", 0.8333, 0.5007, 0.5375], ["Si", 0.0004, 0.8344, 0.5371], ["Si", 0.9997, 0.3338, 0.5376], ["C", 0.1667, 0.5, 0.5237], ["C", 0.3333, 0.8333, 0.5237], ["C", 0.1667, 1.0, 0.5237], ["C", 0.3333, 0.3333, 0.5237], ["C", 0.5, 0.6667, 0.5237], ["C", 0.5, 0.1667, 0.5237], ["C", 0.6667, 0.5, 0.5237], ["C", 0.8333, 0.8333, 0.5237], ["C", 0.6667, 1.0, 0.5237], ["C", 0.8333, 0.3333, 0.5237], ["C", 0.0, 0.6667, 0.5237], ["C", 0.0, 0.1667, 0.5237], ["Si", 0.1667, 0.5, 0.4828], ["Si", 0.3333, 0.8333, 0.4828], ["Si", 0.1667, 1.0, 0.4828], ["Si", 0.3333, 0.3333, 0.4828], ["Si", 0.5, 0.6667, 0.4828], ["Si", 0.5, 0.1667, 0.4828], ["Si", 0.6667, 0.5, 0.4828], ["Si", 0.8333, 0.8333, 0.4828], ["Si", 0.6667, 1.0, 0.4828], ["Si", 0.8333, 0.3333, 0.4828], ["Si", 0.0, 0.6667, 0.4828], ["Si", 0.0, 0.1667, 0.4828], ["C", 0.1667, 0.6667, 0.4692], ["C", 0.3333, 0.0, 0.4692], ["C", 0.1667, 0.1667, 0.4692], ["C", 0.3333, 0.5, 0.4692], ["C", 0.5, 0.8333, 0.4692], ["C", 0.5, 0.3333, 0.4692], ["C", 0.6667, 0.6667, 0.4692], ["C", 0.8333, 0.0, 0.4692], ["C", 0.6667, 0.1667, 0.4692], ["C", 0.8333, 0.5, 0.4692], ["C", 0.0, 0.8333, 0.4692], ["C", 0.0, 0.3333, 0.4692], ["Si", 0.1667, 0.6667, 0.4285], ["Si", 0.3333, 0.0, 0.4285], ["Si", 0.1667, 0.1667, 0.4285], ["Si", 0.3333, 0.5, 0.4285], ["Si", 0.5, 0.8333, 0.4285], ["Si", 0.5, 0.3333, 0.4285], ["Si", 0.6667, 0.6667, 0.4285], ["Si", 0.8333, 0.0, 0.4285], ["Si", 0.6667, 0.1667, 0.4285], ["Si", 0.8333, 0.5, 0.4285], ["Si", 0.0, 0.8333, 0.4285], ["Si", 0.0, 0.3333, 0.4285], ["C", 1.0, 0.5, 0.415], ["C", 0.1667, 0.8333, 0.415], ["C", 0.0, 0.0, 0.415], ["C", 0.1667, 0.3333, 0.415], ["C", 0.3333, 0.6667, 0.415], ["C", 0.3333, 0.1667, 0.415], ["C", 0.5, 0.5, 0.415], ["C", 0.6667, 0.8333, 0.415], ["C", 0.5, 1.0, 0.415], ["C", 0.6667, 0.3333, 0.415], ["C", 0.8333, 0.6667, 0.415], ["C", 0.8333, 0.1667, 0.415], ["Si", 1.0, 0.5, 0.3741], ["Si", 0.1667, 0.8333, 0.3741], ["Si", 0.0, 0.0, 0.3741], ["Si", 0.1667, 0.3333, 0.3741], ["Si", 0.3333, 0.6667, 0.3741], ["Si", 0.3333, 0.1667, 0.3741], ["Si", 0.5, 0.5, 0.3741], ["Si", 0.6667, 0.8333, 0.3741], ["Si", 0.5, 1.0, 0.3741], ["Si", 0.6667, 0.3333, 0.3741], ["Si", 0.8333, 0.6667, 0.3741], ["Si", 0.8333, 0.1667, 0.3741], ["C", 0.1667, 0.6667, 0.3605], ["C", 0.3333, 0.0, 0.3605], ["C", 0.1667, 0.1667, 0.3605], ["C", 0.3333, 0.5, 0.3605], ["C", 0.5, 0.8333, 0.3605], ["C", 0.5, 0.3333, 0.3605], ["C", 0.6667, 0.6667, 0.3605], ["C", 0.8333, 0.0, 0.3605], ["C", 0.6667, 0.1667, 0.3605], ["C", 0.8333, 0.5, 0.3605], ["C", 0.0, 0.8333, 0.3605], ["C", 0.0, 0.3333, 0.3605], ["H", 0.1667, 0.6667, 0.3374], ["H", 0.3333, 0.0, 0.3374], ["H", 0.1667, 0.1667, 0.3374], ["H", 0.3333, 0.5, 0.3374], ["H", 0.5, 0.8333, 0.3374], ["H", 0.5, 0.3333, 0.3374], ["H", 0.6667, 0.6667, 0.3374], ["H", 0.8333, 0.0, 0.3374], ["H", 0.6667, 0.1667, 0.3374], ["H", 0.8333, 0.5, 0.3374], ["H", 0.0, 0.8333, 0.3374], ["H", 0.0, 0.3333, 0.3374], ["Si", 0.9999, 0.5017, 0.0002], ["Si", 0.1677, 0.8337, 0.9989], ["Si", 0.0005, 0.0013, 0.0001], ["Si", 0.1716, 0.3404, 0.0022], ["Si", 0.3298, 0.67, 0.9987], ["Si", 0.335, 0.168, 0.9992], ["Si", 0.5057, 0.5112, 0.9998], ["Si", 0.6666, 0.8409, 0.0002], ["Si", 0.5044, 0.0067, 0.9985], ["Si", 0.6659, 0.3393, 0.9992], ["Si", 0.8355, 0.6712, 0.9985], ["Si", 0.8419, 0.1717, 0.9994], ["C", 0.1651, 0.6678, 0.0137], ["C", 0.3348, 0.0024, 0.013], ["C", 0.1682, 0.169, 0.0132], ["C", 0.3374, 0.5071, 0.0134], ["C", 0.4976, 0.8362, 0.0129], ["C", 0.4993, 0.338, 0.0129], ["C", 0.6705, 0.6737, 0.0136], ["C", 0.8365, 0.0043, 0.0137], ["C", 0.6727, 0.173, 0.0123], ["C", 0.8337, 0.5035, 0.013], ["C", 0.0022, 0.8365, 0.0128], ["C", 0.0035, 0.3375, 0.0143], ["Si", 0.1666, 0.6671, 0.0542], ["Si", 0.3336, 0.0002, 0.0538], ["Si", 0.1669, 0.1665, 0.0543], ["Si", 0.3344, 0.5019, 0.0543], ["Si", 0.4989, 0.8336, 0.0538], ["Si", 0.4999, 0.334, 0.0539], ["Si", 0.6674, 0.6678, 0.0541], ["Si", 0.8339, 0.0007, 0.0543], ["Si", 0.6678, 0.1678, 0.0536], ["Si", 0.8333, 0.5007, 0.0539], ["Si", 0.0003, 0.8337, 0.0539], ["Si", 0.0002, 0.334, 0.0547], ["C", 0.1667, 0.5, 0.0678], ["C", 0.3333, 0.8333, 0.0678], ["C", 0.1667, 1.0, 0.0678], ["C", 0.3333, 0.3333, 0.0678], ["C", 0.5, 0.6667, 0.0678], ["C", 0.5, 0.1667, 0.0678], ["C", 0.6667, 0.5, 0.0678], ["C", 0.8333, 0.8333, 0.0678], ["C", 0.6667, 1.0, 0.0678], ["C", 0.8333, 0.3333, 0.0678], ["C", 0.0, 0.6667, 0.0678], ["C", 0.0, 0.1667, 0.0678], ["Si", 0.1667, 0.5, 0.1087], ["Si", 0.3333, 0.8333, 0.1087], ["Si", 0.1667, 1.0, 0.1087], ["Si", 0.3333, 0.3333, 0.1087], ["Si", 0.5, 0.6667, 0.1087], ["Si", 0.5, 0.1667, 0.1087], ["Si", 0.6667, 0.5, 0.1087], ["Si", 0.8333, 0.8333, 0.1087], ["Si", 0.6667, 1.0, 0.1087], ["Si", 0.8333, 0.3333, 0.1087], ["Si", 0.0, 0.6667, 0.1087], ["Si", 0.0, 0.1667, 0.1087], ["C", 0.1667, 0.6667, 0.1223], ["C", 0.3333, 0.0, 0.1223], ["C", 0.1667, 0.1667, 0.1223], ["C", 0.3333, 0.5, 0.1223], ["C", 0.5, 0.8333, 0.1223], ["C", 0.5, 0.3333, 0.1223], ["C", 0.6667, 0.6667, 0.1223], ["C", 0.8333, 0.0, 0.1223], ["C", 0.6667, 0.1667, 0.1223], ["C", 0.8333, 0.5, 0.1223], ["C", 0.0, 0.8333, 0.1223], ["C", 0.0, 0.3333, 0.1223], ["Si", 0.1667, 0.6667, 0.1631], ["Si", 0.3333, 0.0, 0.1631], ["Si", 0.1667, 0.1667, 0.1631], ["Si", 0.3333, 0.5, 0.1631], ["Si", 0.5, 0.8333, 0.1631], ["Si", 0.5, 0.3333, 0.1631], ["Si", 0.6667, 0.6667, 0.1631], ["Si", 0.8333, 0.0, 0.1631], ["Si", 0.6667, 0.1667, 0.1631], ["Si", 0.8333, 0.5, 0.1631], ["Si", 0.0, 0.8333, 0.1631], ["Si", 0.0, 0.3333, 0.1631], ["C", 1.0, 0.5, 0.1765], ["C", 0.1667, 0.8333, 0.1765], ["C", 0.0, 0.0, 0.1765], ["C", 0.1667, 0.3333, 0.1765], ["C", 0.3333, 0.6667, 0.1765], ["C", 0.3333, 0.1667, 0.1765], ["C", 0.5, 0.5, 0.1765], ["C", 0.6667, 0.8333, 0.1765], ["C", 0.5, 1.0, 0.1765], ["C", 0.6667, 0.3333, 0.1765], ["C", 0.8333, 0.6667, 0.1765], ["C", 0.8333, 0.1667, 0.1765], ["Si", 1.0, 0.5, 0.2174], ["Si", 0.1667, 0.8333, 0.2174], ["Si", 0.0, 0.0, 0.2174], ["Si", 0.1667, 0.3333, 0.2174], ["Si", 0.3333, 0.6667, 0.2174], ["Si", 0.3333, 0.1667, 0.2174], ["Si", 0.5, 0.5, 0.2174], ["Si", 0.6667, 0.8333, 0.2174], ["Si", 0.5, 1.0, 0.2174], ["Si", 0.6667, 0.3333, 0.2174], ["Si", 0.8333, 0.6667, 0.2174], ["Si", 0.8333, 0.1667, 0.2174], ["C", 0.1667, 0.6667, 0.231], ["C", 0.3333, 0.0, 0.231], ["C", 0.1667, 0.1667, 0.231], ["C", 0.3333, 0.5, 0.231], ["C", 0.5, 0.8333, 0.231], ["C", 0.5, 0.3333, 0.231], ["C", 0.6667, 0.6667, 0.231], ["C", 0.8333, 0.0, 0.231], ["C", 0.6667, 0.1667, 0.231], ["C", 0.8333, 0.5, 0.231], ["C", 0.0, 0.8333, 0.231], ["C", 0.0, 0.3333, 0.231], ["H", 0.1667, 0.6667, 0.2541], ["H", 0.3333, 0.0, 0.2541], ["H", 0.1667, 0.1667, 0.2541], ["H", 0.3333, 0.5, 0.2541], ["H", 0.5, 0.8333, 0.2541], ["H", 0.5, 0.3333, 0.2541], ["H", 0.6667, 0.6667, 0.2541], ["H", 0.8333, 0.0, 0.2541], ["H", 0.6667, 0.1667, 0.2541], ["H", 0.8333, 0.5, 0.2541], ["H", 0.0, 0.8333, 0.2541], ["H", 0.0, 0.3333, 0.2541], ["O", 0.6682, 0.8555, 0.9656], ["O", 0.1998, 0.4859, 0.9129], ["Nb", 0.0101, 0.1268, 0.7194], ["O", 0.9415, 0.3282, 0.6795], ["O", 0.2459, 0.817, 0.7673], ["O", 0.0022, 0.013, 0.9632], ["O", 0.5109, 0.0215, 0.9639], ["O", 0.334, 0.1664, 0.9634], ["Nb", 0.0653, 0.1858, 0.9419], ["O", 0.839, 0.1279, 0.7314], ["O", 0.5127, 0.8042, 0.8614], ["O", 0.222, 0.7615, 0.9092], ["O", 0.7657, 0.4081, 0.7293], ["Nb", 0.5163, 0.6718, 0.6526], ["O", 0.7729, 0.6947, 0.8492], ["O", 0.7076, 0.44, 0.6737], ["O", 0.6507, 0.152, 0.673], ["O", 0.7606, 0.2022, 0.8853], ["O", 0.0832, 0.0505, 0.7452], ["O", 0.9528, 0.5329, 0.7862], ["O", 0.3021, 0.6567, 0.9635], ["O", 0.0851, 0.0511, 0.8533], ["O", 0.6561, 0.3469, 0.9638], ["Nb", 0.7495, 0.5565, 0.7133], ["Dy", 0.7898, 0.3003, 0.935], ["O", 0.7465, 0.7079, 0.6795], ["O", 0.0692, 0.5716, 0.7358], ["O", 0.8162, 0.212, 0.7915], ["O", 0.517, 0.5295, 0.9641], ["O", 0.2336, 0.084, 0.7982], ["Nb", 0.2482, 0.1897, 0.8744], ["O", 0.5854, 0.5353, 0.7275], ["O", 0.7598, 0.4014, 0.8479], ["Dy", 0.3518, 0.4488, 0.7214], ["O", 0.3553, 0.3104, 0.7564], ["O", 0.3553, 0.1879, 0.6269], ["O", 0.2897, 0.0393, 0.8894], ["O", 0.9932, 0.0076, 0.6278], ["O", 0.1674, 0.8512, 0.6257], ["Dy", 0.0345, 0.213, 0.6539], ["O", 0.9506, 0.4683, 0.628], ["O", 0.9588, 0.4831, 0.9105], ["O", 0.5312, 0.0681, 0.8522], ["O", 0.5094, 0.965, 0.9048], ["Nb", 0.4222, 0.8019, 0.7642], ["Nb", 0.1887, 0.2157, 0.7751], ["O", 0.0706, 0.8759, 0.6761], ["Nb", 0.6145, 0.6785, 0.8677], ["O", 0.1879, 0.3506, 0.6249], ["O", 0.4379, 0.2808, 0.8585], ["O", 0.2018, 0.3559, 0.8028], ["O", 0.7718, 0.0293, 0.8431], ["O", 0.9949, 0.4899, 0.9647], ["Dy", 0.662, 0.9982, 0.7008], ["O", 0.6453, 0.3268, 0.6259], ["O", 0.1023, 0.3024, 0.7478], ["O", 0.8344, 0.6779, 0.9637], ["O", 0.2042, 0.3392, 0.8619], ["Dy", 0.0203, 0.367, 0.8801], ["O", 0.611, 0.8917, 0.7861], ["O", 0.5137, 0.7837, 0.6813], ["O", 0.5067, 0.9393, 0.7354], ["O", 0.1306, 0.8284, 0.8406], ["O", 0.1732, 0.3442, 0.9661], ["Nb", 0.6557, 0.9852, 0.8812], ["O", 0.5782, 0.5644, 0.901], ["Dy", 0.9331, 0.6062, 0.8303], ["O", 0.3708, 0.6622, 0.6277], ["O", 0.2325, 0.2281, 0.9157], ["Dy", 0.3198, 0.9941, 0.6551], ["Dy", 0.4733, 0.3558, 0.9356], ["O", 0.8723, 0.1834, 0.9641], ["Nb", 0.7835, 0.0377, 0.8037], ["O", 0.1616, 0.2585, 0.6953], ["Dy", 0.7008, 0.7257, 0.9382], ["Nb", 0.9088, 0.8398, 0.6581], ["Nb", 0.0437, 0.6904, 0.7596], ["Dy", 0.3216, 0.8669, 0.868], ["O", 0.8354, 0.1835, 0.6282], ["O", 0.4498, 0.4867, 0.6745], ["O", 0.8571, 0.7014, 0.6267], ["Nb", 0.1493, 0.5973, 0.9336], ["O", 0.3394, 0.6657, 0.8027], ["O", 0.383, 0.6432, 0.7434], ["O", 0.1687, 0.8244, 0.9639], ["O", 0.4778, 0.9895, 0.6272], ["O", 0.4618, 0.5558, 0.842], ["Dy", 0.3363, 0.9755, 0.9355], ["Nb", 0.6065, 0.2555, 0.8677], ["O", 0.6697, 0.8161, 0.6278], ["O", 0.1262, 0.5445, 0.8457], ["Nb", 0.8007, 0.3223, 0.6567], ["O", 0.5956, 0.2889, 0.9078], ["O", 0.896, 0.0112, 0.6848], ["Nb", 0.5102, 0.356, 0.6549], ["O", 0.5182, 0.5046, 0.6243], ["O", 0.7235, 0.8592, 0.8958], ["O", 0.9643, 0.0427, 0.798], ["Dy", 0.9108, 0.3512, 0.7529], ["O", 0.9581, 0.1835, 0.9116], ["Nb", 0.2761, 0.5159, 0.8281], ["O", 0.4124, 0.2105, 0.6796], ["O", 0.9679, 0.7791, 0.7958], ["O", 0.9113, 0.7111, 0.7333], ["Nb", 0.076, 0.9475, 0.8184]]}, "structure_after_r2scan": {"lattice_angstrom": [[9.228, 5.328, 0.0], [-9.228, 5.328, 0.0], [0.0, 0.0, 46.327]], "sites_fractional": [["Si", 0.988, 0.4904, 0.5942], ["Si", 0.1612, 0.8345, 0.5934], ["Si", 0.998, 0.9978, 0.5916], ["Si", 0.1687, 0.3354, 0.5911], ["Si", 0.331, 0.6635, 0.5914], ["Si", 0.3349, 0.1687, 0.5916], ["Si", 0.5014, 0.4991, 0.5884], ["Si", 0.6631, 0.8283, 0.5908], ["Si", 0.4936, 0.9944, 0.5924], ["Si", 0.6615, 0.3304, 0.5901], ["Si", 0.835, 0.6692, 0.5917], ["Si", 0.8301, 0.1651, 0.5917], ["C", 0.1609, 0.6632, 0.5813], ["C", 0.3298, 0.999, 0.5785], ["C", 0.1659, 0.1656, 0.5787], ["C", 0.3338, 0.5005, 0.5771], ["C", 0.4974, 0.8305, 0.5781], ["C", 0.4977, 0.3317, 0.5766], ["C", 0.668, 0.6665, 0.5771], ["C", 0.8303, 0.9978, 0.579], ["C", 0.6631, 0.1633, 0.5784], ["C", 0.8295, 0.4991, 0.5785], ["C", 0.9991, 0.8338, 0.5776], ["C", 0.998, 0.3315, 0.5784], ["Si", 0.1651, 0.6658, 0.5384], ["Si", 0.3322, 0.9997, 0.5376], ["Si", 0.1665, 0.1659, 0.5375], ["Si", 0.3332, 0.5003, 0.5367], ["Si", 0.4995, 0.8328, 0.5373], ["Si", 0.4994, 0.3326, 0.5364], ["Si", 0.6674, 0.6669, 0.5367], ["Si", 0.8327, 0.9996, 0.5374], ["Si", 0.666, 0.1658, 0.5374], ["Si", 0.8329, 0.5, 0.5375], ["Si", 0.0002, 0.8337, 0.5372], ["Si", 0.9994, 0.3332, 0.5376], ["C", 0.1667, 0.5, 0.5237], ["C", 0.3333, 0.8333, 0.5237], ["C", 0.1667, 1.0, 0.5237], ["C", 0.3333, 0.3333, 0.5237], ["C", 0.5, 0.6667, 0.5237], ["C", 0.5, 0.1667, 0.5237], ["C", 0.6667, 0.5, 0.5237], ["C", 0.8333, 0.8333, 0.5237], ["C", 0.6667, 1.0, 0.5237], ["C", 0.8333, 0.3333, 0.5237], ["C", 0.0, 0.6667, 0.5237], ["C", 0.0, 0.1667, 0.5237], ["Si", 0.1667, 0.5, 0.4828], ["Si", 0.3333, 0.8333, 0.4828], ["Si", 0.1667, 1.0, 0.4828], ["Si", 0.3333, 0.3333, 0.4828], ["Si", 0.5, 0.6667, 0.4828], ["Si", 0.5, 0.1667, 0.4828], ["Si", 0.6667, 0.5, 0.4828], ["Si", 0.8333, 0.8333, 0.4828], ["Si", 0.6667, 1.0, 0.4828], ["Si", 0.8333, 0.3333, 0.4828], ["Si", 0.0, 0.6667, 0.4828], ["Si", 0.0, 0.1667, 0.4828], ["C", 0.1667, 0.6667, 0.4692], ["C", 0.3333, 0.0, 0.4692], ["C", 0.1667, 0.1667, 0.4692], ["C", 0.3333, 0.5, 0.4692], ["C", 0.5, 0.8333, 0.4692], ["C", 0.5, 0.3333, 0.4692], ["C", 0.6667, 0.6667, 0.4692], ["C", 0.8333, 0.0, 0.4692], ["C", 0.6667, 0.1667, 0.4692], ["C", 0.8333, 0.5, 0.4692], ["C", 0.0, 0.8333, 0.4692], ["C", 0.0, 0.3333, 0.4692], ["Si", 0.1667, 0.6667, 0.4285], ["Si", 0.3333, 0.0, 0.4285], ["Si", 0.1667, 0.1667, 0.4285], ["Si", 0.3333, 0.5, 0.4285], ["Si", 0.5, 0.8333, 0.4285], ["Si", 0.5, 0.3333, 0.4285], ["Si", 0.6667, 0.6667, 0.4285], ["Si", 0.8333, 0.0, 0.4285], ["Si", 0.6667, 0.1667, 0.4285], ["Si", 0.8333, 0.5, 0.4285], ["Si", 0.0, 0.8333, 0.4285], ["Si", 0.0, 0.3333, 0.4285], ["C", 1.0, 0.5, 0.415], ["C", 0.1667, 0.8333, 0.415], ["C", 0.0, 0.0, 0.415], ["C", 0.1667, 0.3333, 0.415], ["C", 0.3333, 0.6667, 0.415], ["C", 0.3333, 0.1667, 0.415], ["C", 0.5, 0.5, 0.415], ["C", 0.6667, 0.8333, 0.415], ["C", 0.5, 1.0, 0.415], ["C", 0.6667, 0.3333, 0.415], ["C", 0.8333, 0.6667, 0.415], ["C", 0.8333, 0.1667, 0.415], ["Si", 1.0, 0.5, 0.3741], ["Si", 0.1667, 0.8333, 0.3741], ["Si", 0.0, 0.0, 0.3741], ["Si", 0.1667, 0.3333, 0.3741], ["Si", 0.3333, 0.6667, 0.3741], ["Si", 0.3333, 0.1667, 0.3741], ["Si", 0.5, 0.5, 0.3741], ["Si", 0.6667, 0.8333, 0.3741], ["Si", 0.5, 1.0, 0.3741], ["Si", 0.6667, 0.3333, 0.3741], ["Si", 0.8333, 0.6667, 0.3741], ["Si", 0.8333, 0.1667, 0.3741], ["C", 0.1667, 0.6667, 0.3605], ["C", 0.3333, 0.0, 0.3605], ["C", 0.1667, 0.1667, 0.3605], ["C", 0.3333, 0.5, 0.3605], ["C", 0.5, 0.8333, 0.3605], ["C", 0.5, 0.3333, 0.3605], ["C", 0.6667, 0.6667, 0.3605], ["C", 0.8333, 0.0, 0.3605], ["C", 0.6667, 0.1667, 0.3605], ["C", 0.8333, 0.5, 0.3605], ["C", 0.0, 0.8333, 0.3605], ["C", 0.0, 0.3333, 0.3605], ["H", 0.1667, 0.6667, 0.3374], ["H", 0.3333, 0.0, 0.3374], ["H", 0.1667, 0.1667, 0.3374], ["H", 0.3333, 0.5, 0.3374], ["H", 0.5, 0.8333, 0.3374], ["H", 0.5, 0.3333, 0.3374], ["H", 0.6667, 0.6667, 0.3374], ["H", 0.8333, 0.0, 0.3374], ["H", 0.6667, 0.1667, 0.3374], ["H", 0.8333, 0.5, 0.3374], ["H", 0.0, 0.8333, 0.3374], ["H", 0.0, 0.3333, 0.3374], ["Si", 0.998, 0.499, 0.0011], ["Si", 0.1677, 0.8321, 0.9997], ["Si", 0.0014, 0.999, 0.0012], ["Si", 0.1706, 0.3338, 0.0022], ["Si", 0.3252, 0.6618, 0.9983], ["Si", 0.3335, 0.1624, 0.0001], ["Si", 0.5033, 0.5062, 0.0003], ["Si", 0.6661, 0.8361, 0.9996], ["Si", 0.506, 0.005, 0.9983], ["Si", 0.6643, 0.3385, 0.9995], ["Si", 0.8362, 0.6694, 0.9992], ["Si", 0.8431, 0.169, 0.9999], ["C", 0.1645, 0.6652, 0.0138], ["C", 0.3367, 0.9994, 0.0134], ["C", 0.1682, 0.1652, 0.014], ["C", 0.3354, 0.5025, 0.0135], ["C", 0.4963, 0.8323, 0.0117], ["C", 0.4976, 0.3345, 0.0133], ["C", 0.6693, 0.6703, 0.0137], ["C", 0.8349, 0.0006, 0.0136], ["C", 0.6734, 0.1718, 0.0119], ["C", 0.8324, 0.5011, 0.0134], ["C", 0.0024, 0.8344, 0.0134], ["C", 0.0038, 0.335, 0.0143], ["Si", 0.1665, 0.6665, 0.0542], ["Si", 0.334, 0.9996, 0.054], ["Si", 0.1671, 0.166, 0.0546], ["Si", 0.334, 0.501, 0.0543], ["Si", 0.4983, 0.8326, 0.0534], ["Si", 0.4995, 0.3335, 0.0541], ["Si", 0.6672, 0.6673, 0.0541], ["Si", 0.8335, 1.0, 0.0543], ["Si", 0.6681, 0.1677, 0.0536], ["Si", 0.8329, 0.5002, 0.0541], ["Si", 0.0003, 0.8334, 0.0542], ["Si", 0.0003, 0.3335, 0.0547], ["C", 0.1667, 0.5, 0.0678], ["C", 0.3333, 0.8333, 0.0678], ["C", 0.1667, 1.0, 0.0678], ["C", 0.3333, 0.3333, 0.0678], ["C", 0.5, 0.6667, 0.0678], ["C", 0.5, 0.1667, 0.0678], ["C", 0.6667, 0.5, 0.0678], ["C", 0.8333, 0.8333, 0.0678], ["C", 0.6667, 1.0, 0.0678], ["C", 0.8333, 0.3333, 0.0678], ["C", 0.0, 0.6667, 0.0678], ["C", 0.0, 0.1667, 0.0678], ["Si", 0.1667, 0.5, 0.1087], ["Si", 0.3333, 0.8333, 0.1087], ["Si", 0.1667, 1.0, 0.1087], ["Si", 0.3333, 0.3333, 0.1087], ["Si", 0.5, 0.6667, 0.1087], ["Si", 0.5, 0.1667, 0.1087], ["Si", 0.6667, 0.5, 0.1087], ["Si", 0.8333, 0.8333, 0.1087], ["Si", 0.6667, 1.0, 0.1087], ["Si", 0.8333, 0.3333, 0.1087], ["Si", 0.0, 0.6667, 0.1087], ["Si", 0.0, 0.1667, 0.1087], ["C", 0.1667, 0.6667, 0.1223], ["C", 0.3333, 0.0, 0.1223], ["C", 0.1667, 0.1667, 0.1223], ["C", 0.3333, 0.5, 0.1223], ["C", 0.5, 0.8333, 0.1223], ["C", 0.5, 0.3333, 0.1223], ["C", 0.6667, 0.6667, 0.1223], ["C", 0.8333, 0.0, 0.1223], ["C", 0.6667, 0.1667, 0.1223], ["C", 0.8333, 0.5, 0.1223], ["C", 0.0, 0.8333, 0.1223], ["C", 0.0, 0.3333, 0.1223], ["Si", 0.1667, 0.6667, 0.1631], ["Si", 0.3333, 0.0, 0.1631], ["Si", 0.1667, 0.1667, 0.1631], ["Si", 0.3333, 0.5, 0.1631], ["Si", 0.5, 0.8333, 0.1631], ["Si", 0.5, 0.3333, 0.1631], ["Si", 0.6667, 0.6667, 0.1631], ["Si", 0.8333, 0.0, 0.1631], ["Si", 0.6667, 0.1667, 0.1631], ["Si", 0.8333, 0.5, 0.1631], ["Si", 0.0, 0.8333, 0.1631], ["Si", 0.0, 0.3333, 0.1631], ["C", 1.0, 0.5, 0.1765], ["C", 0.1667, 0.8333, 0.1765], ["C", 0.0, 0.0, 0.1765], ["C", 0.1667, 0.3333, 0.1765], ["C", 0.3333, 0.6667, 0.1765], ["C", 0.3333, 0.1667, 0.1765], ["C", 0.5, 0.5, 0.1765], ["C", 0.6667, 0.8333, 0.1765], ["C", 0.5, 1.0, 0.1765], ["C", 0.6667, 0.3333, 0.1765], ["C", 0.8333, 0.6667, 0.1765], ["C", 0.8333, 0.1667, 0.1765], ["Si", 1.0, 0.5, 0.2174], ["Si", 0.1667, 0.8333, 0.2174], ["Si", 0.0, 0.0, 0.2174], ["Si", 0.1667, 0.3333, 0.2174], ["Si", 0.3333, 0.6667, 0.2174], ["Si", 0.3333, 0.1667, 0.2174], ["Si", 0.5, 0.5, 0.2174], ["Si", 0.6667, 0.8333, 0.2174], ["Si", 0.5, 1.0, 0.2174], ["Si", 0.6667, 0.3333, 0.2174], ["Si", 0.8333, 0.6667, 0.2174], ["Si", 0.8333, 0.1667, 0.2174], ["C", 0.1667, 0.6667, 0.231], ["C", 0.3333, 0.0, 0.231], ["C", 0.1667, 0.1667, 0.231], ["C", 0.3333, 0.5, 0.231], ["C", 0.5, 0.8333, 0.231], ["C", 0.5, 0.3333, 0.231], ["C", 0.6667, 0.6667, 0.231], ["C", 0.8333, 0.0, 0.231], ["C", 0.6667, 0.1667, 0.231], ["C", 0.8333, 0.5, 0.231], ["C", 0.0, 0.8333, 0.231], ["C", 0.0, 0.3333, 0.231], ["H", 0.1667, 0.6667, 0.2541], ["H", 0.3333, 0.0, 0.2541], ["H", 0.1667, 0.1667, 0.2541], ["H", 0.3333, 0.5, 0.2541], ["H", 0.5, 0.8333, 0.2541], ["H", 0.5, 0.3333, 0.2541], ["H", 0.6667, 0.6667, 0.2541], ["H", 0.8333, 0.0, 0.2541], ["H", 0.6667, 0.1667, 0.2541], ["H", 0.8333, 0.5, 0.2541], ["H", 0.0, 0.8333, 0.2541], ["H", 0.0, 0.3333, 0.2541], ["O", 0.6687, 0.8445, 0.9648], ["O", 0.1495, 0.3956, 0.9157], ["Nb", 0.0238, 0.0722, 0.7164], ["O", 0.936, 0.3061, 0.6789], ["O", 0.258, 0.7735, 0.7684], ["O", 0.0059, 0.0111, 0.9645], ["O", 0.5215, 0.0275, 0.9632], ["O", 0.3327, 0.1517, 0.9646], ["Nb", 0.0496, 0.1691, 0.9409], ["O", 0.8601, 0.0851, 0.7282], ["O", 0.5059, 0.7731, 0.8597], ["O", 0.1982, 0.6987, 0.9097], ["O", 0.7895, 0.369, 0.7275], ["Nb", 0.4949, 0.6592, 0.6491], ["O", 0.7386, 0.6511, 0.848], ["O", 0.7099, 0.4192, 0.6737], ["O", 0.6432, 0.1297, 0.6735], ["O", 0.7231, 0.1552, 0.8907], ["O", 0.091, 0.998, 0.7449], ["O", 0.9603, 0.4675, 0.7865], ["O", 0.2859, 0.6314, 0.9631], ["O", 0.0625, 0.9825, 0.8544], ["O", 0.6487, 0.3452, 0.964], ["Nb", 0.775, 0.5232, 0.7138], ["Dy", 0.7456, 0.251, 0.9376], ["O", 0.8349, 0.6958, 0.684], ["O", 0.0913, 0.5241, 0.7375], ["O", 0.8249, 0.1486, 0.7885], ["O", 0.5111, 0.5189, 0.9646], ["O", 0.2097, 0.0171, 0.7998], ["Nb", 0.2185, 0.1331, 0.8757], ["O", 0.6069, 0.4973, 0.727], ["O", 0.7358, 0.3506, 0.8512], ["Dy", 0.3703, 0.4035, 0.7214], ["O", 0.3754, 0.2615, 0.7569], ["O", 0.357, 0.1863, 0.6278], ["O", 0.266, 0.9835, 0.8896], ["O", 0.9927, 0.9978, 0.6276], ["O", 0.1491, 0.8499, 0.6288], ["Dy", 0.0302, 0.194, 0.6536], ["O", 0.9458, 0.4554, 0.6286], ["O", 0.9295, 0.4227, 0.9123], ["O", 0.5088, 0.0235, 0.8548], ["O", 0.484, 0.9068, 0.9068], ["Nb", 0.4262, 0.7491, 0.7651], ["Nb", 0.2034, 0.1618, 0.7734], ["O", 0.1224, 0.9221, 0.6803], ["Nb", 0.5895, 0.6362, 0.8684], ["O", 0.182, 0.344, 0.6257], ["O", 0.4079, 0.23, 0.8594], ["O", 0.1897, 0.2795, 0.8026], ["O", 0.7744, 0.0269, 0.8465], ["O", 0.9861, 0.4825, 0.9657], ["Dy", 0.6693, 0.9762, 0.7], ["O", 0.6431, 0.3191, 0.6257], ["O", 0.1198, 0.2486, 0.7463], ["O", 0.8372, 0.6746, 0.9645], ["O", 0.1601, 0.2672, 0.8616], ["Dy", 0.9721, 0.2951, 0.8807], ["O", 0.5848, 0.836, 0.793], ["O", 0.5201, 0.7665, 0.6808], ["O", 0.5252, 0.8886, 0.7373], ["O", 0.1016, 0.758, 0.8432], ["O", 0.1717, 0.3259, 0.9665], ["Nb", 0.6351, 0.9434, 0.883], ["O", 0.5618, 0.5284, 0.9024], ["Dy", 0.9245, 0.5353, 0.8296], ["O", 0.3452, 0.6548, 0.6277], ["O", 0.2157, 0.1818, 0.9159], ["Dy", 0.3363, 0.0043, 0.6564], ["Dy", 0.4525, 0.3367, 0.9366], ["O", 0.8728, 0.1762, 0.9639], ["Nb", 0.7664, 0.9826, 0.8079], ["O", 0.1627, 0.2212, 0.6935], ["Dy", 0.6927, 0.7018, 0.9389], ["Nb", 0.9564, 0.8335, 0.658], ["Nb", 0.0565, 0.6361, 0.762], ["Dy", 0.2981, 0.8151, 0.8699], ["O", 0.8303, 0.168, 0.6277], ["O", 0.4632, 0.4872, 0.6748], ["O", 0.8489, 0.6904, 0.6267], ["Nb", 0.1261, 0.5391, 0.9341], ["O", 0.3054, 0.5851, 0.8015], ["O", 0.3991, 0.5905, 0.745], ["O", 0.1707, 0.8273, 0.965], ["O", 0.4731, 0.9775, 0.6268], ["O", 0.4156, 0.5028, 0.8471], ["Dy", 0.3324, 0.9607, 0.9361], ["Nb", 0.5749, 0.2079, 0.8702], ["O", 0.6487, 0.8024, 0.6268], ["O", 0.0857, 0.4666, 0.8447], ["Nb", 0.7963, 0.2995, 0.6559], ["O", 0.546, 0.2282, 0.9106], ["O", 0.8966, 0.9737, 0.6814], ["Nb", 0.5177, 0.3568, 0.6549], ["O", 0.5127, 0.5005, 0.6242], ["O", 0.7035, 0.8163, 0.8953], ["O", 0.9129, 0.9356, 0.8027], ["Dy", 0.9305, 0.3019, 0.7517], ["O", 0.9281, 0.1109, 0.9097], ["Nb", 0.2398, 0.4413, 0.828], ["O", 0.4227, 0.2175, 0.6812], ["O", 0.9661, 0.7077, 0.7959], ["O", 0.935, 0.6675, 0.7363], ["Nb", 0.0493, 0.8789, 0.8196]]}, "definitions": "The barrier for holes is the channel's valence edge less the insulator's, and that for electrons is the insulator's conduction edge less the channel's. By our own rule, the glass's valence edge passes over one filled level for every 20 anions, which in oxides usually puts it 0.2 to 0.7 eV under the highest, and with nitrogen can put it further. Its conduction edge passes over up to as many empty levels that are spread over fewer than ten atoms.", "run_times": ["r²SCAN and HSE06 on the channel's crystal in our DFT code (8 atoms): 8 s on 16 vCPUs (Intel Xeon).", "melt, quench and vibrations of the glass with PET-MAD, 6 runs (99 atoms): 1,529 to 1,780 s each on 4 vCPUs (AMD EPYC).", "r²SCAN relaxation of the glass in our DFT code, 6 runs (99 atoms): 375 to 943 s each on 16 vCPUs (Intel Xeon).", "levels of the glass in our DFT code, once with HSE06 and twice with dielectric-dependent PBE0, 6 runs (99 atoms): 357 to 596 s each on 16 vCPUs (Intel Xeon).", "melt and quench of the insulator on the channel with PET-MAD, 10 runs (273 atoms): 925 to 1,387 s each on 16 vCPUs (AMD EPYC, Intel Xeon).", "r²SCAN relaxation of the stack in our DFT code, 10 runs (369 atoms): 254 to 592 s each on 16 vCPUs (Intel Xeon)."]}